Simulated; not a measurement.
{"formula": "Sr3Ti2RuO9", "space_group": "P-3m1", "property": "phonon spectrum", "method": {"name": "harmonic phonons by finite displacements in r²SCAN", "program": "Our DFT code for the forces and phonopy 4.13 for the interpolation, with our own scripts for the force constants and sums", "known_error": "In our tests of r²SCAN, 11 of 136 crystals with a measured structure had an imaginary mode, and in 7 crystals whose lowest mode was at 20i to 73i cm⁻¹, VASP's lay within 9 cm⁻¹ of it."}, "notes": ["The force constants are from frozen waves at 4 distinct wavevectors, on a superlattice that is at least 11 Å across. The softest waves were calculated again with more k-points.", "The electrons are smeared by 0.15 eV, which weakens any anomaly that comes from the Fermi surface.", "The zone's boundary is listed only where a wave doubles the cell.", "The k-points can move a metal's low modes far: in our tests a denser mesh raised one by half in one metal, and made a large imaginary one real in another.", "The spectrum is that of this magnetic state, and weak moments that the real metal lacks could hide an instability.", "The dispersion's lines are in the reciprocal axes of the conventional cell, and run from Γ up to the wave that doubles the primitive cell. A point with * is interpolated, which is least sure for the lowest branches, and can make a real mode imaginary.", "A negative frequency is an imaginary one.", "The remaining notes are on the crystal's structure and ground state.", "Without a U, r²SCAN can turn an insulating oxide or halide with moments into a metal.", "r²SCAN can give a metal moments that are too large, or that the real one lacks, and can choose the wrong order."], "caution": "Some of these results are doubtful; see the notes after them.", "structure": {"cell": {"a": 5.531, "c": 6.78}, "sites": [["Sr", "1a", 0, 0, 0], ["Sr", "2d", "1/3", "2/3", 0.3327], ["Ti", "2d", "1/3", "2/3", 0.8341], ["Ru", "1b", 0, 0, 0.5], ["O", "3e", 0.5, 0, 0], ["O", "6i", 0.1675, 0.8325, 0.6678]], "relaxed_in": "r²SCAN", "starting_structure": "a calculated one from the Alexandria database"}, "values": {"has_imaginary_modes": true, "most_imaginary_frequency_cm-1": -57, "most_imaginary_at": "A", "highest_frequency_cm-1": 822, "optical_frequencies_at_gamma_cm-1": [111, 115, 119, 119, 120, 120, 137, 137, 138, 139, 140, 140, 144, 144, 147, 269, 269, 278, 292, 292, 296, 325, 344, 344, 350, 356, 356, 400, 400, 422, 422, 452, 462, 529, 529, 560, 579, 579, 591, 591, 792, 809], "frequencies_at_zone_boundary_cm-1": {"A": [-57, -57, -53, 84, 84, 88, 88, 117, 124, 133, 134, 134, 160, 160, 174, 174, 194, 200, 238, 254, 254, 270, 308, 308, 324, 324, 332, 376, 376, 387, 387, 391, 425, 425, 427, 464, 529, 529, 577, 581, 581, 596, 596, 752, 822], "M": [35, 97, 100, 101, 103, 107, 114, 114, 115, 127, 166, 175, 183, 194, 197, 216, 225, 228, 236, 239, 280, 280, 305, 305, 306, 320, 326, 332, 345, 381, 386, 421, 432, 438, 450, 459, 506, 522, 531, 542, 576, 577, 585, 767, 791], "L": [103, 104, 107, 109, 109, 109, 113, 120, 143, 144, 148, 151, 153, 187, 193, 203, 221, 234, 248, 277, 280, 291, 293, 296, 318, 326, 332, 335, 337, 347, 372, 401, 401, 448, 455, 495, 523, 528, 533, 541, 572, 580, 584, 767, 788]}, "dispersion_cm-1": {"(ζ, 0, 0)": {"ζ = 0": [0, 0, 0, 111, 115, 119, 119, 120, 120, 137, 137, 138, 139, 140, 140, 144, 144, 147, 269, 269, 278, 292, 292, 296, 325, 344, 344, 350, 356, 356, 400, 400, 422, 422, 452, 462, 529, 529, 560, 579, 579, 591, 591, 792, 809], "ζ = 1/4*": [68, 68, 76, 107, 108, 111, 118, 119, 119, 120, 147, 151, 161, 163, 172, 183, 210, 215, 239, 253, 272, 276, 297, 303, 309, 332, 342, 349, 350, 361, 396, 398, 427, 433, 458, 470, 524, 527, 546, 548, 571, 587, 595, 775, 803], "ζ = 1/2": [35, 97, 100, 101, 103, 107, 114, 114, 115, 127, 166, 175, 183, 194, 197, 216, 225, 228, 236, 239, 280, 280, 305, 305, 306, 320, 326, 332, 345, 381, 386, 421, 432, 438, 450, 459, 506, 522, 531, 542, 576, 577, 585, 767, 791]}, "(ζ, ζ, 0)": {"ζ = 0": [0, 0, 0, 111, 115, 119, 119, 120, 120, 137, 137, 138, 139, 140, 140, 144, 144, 147, 269, 269, 278, 292, 292, 296, 325, 344, 344, 350, 356, 356, 400, 400, 422, 422, 452, 462, 529, 529, 560, 579, 579, 591, 591, 792, 809], "ζ = 1/3*": [102, 102, 103, 104, 104, 104, 122, 122, 122, 147, 147, 148, 169, 169, 182, 231, 231, 244, 272, 272, 277, 282, 282, 295, 305, 316, 316, 365, 365, 385, 389, 401, 401, 444, 444, 450, 524, 533, 533, 544, 544, 563, 597, 777, 777], "ζ = 1/2": [35, 97, 100, 101, 103, 107, 114, 114, 115, 127, 166, 175, 183, 194, 197, 216, 225, 228, 236, 239, 280, 280, 305, 305, 306, 320, 326, 332, 345, 381, 386, 421, 432, 438, 450, 459, 506, 522, 531, 542, 576, 577, 585, 767, 791]}, "(0, 0, ζ)": {"ζ = 0": [0, 0, 0, 111, 115, 119, 119, 120, 120, 137, 137, 138, 139, 140, 140, 144, 144, 147, 269, 269, 278, 292, 292, 296, 325, 344, 344, 350, 356, 356, 400, 400, 422, 422, 452, 462, 529, 529, 560, 579, 579, 591, 591, 792, 809], "ζ = 1/4*": [52, 52, 60, 64, 64, 86, 106, 106, 112, 127, 131, 131, 146, 146, 155, 174, 174, 204, 255, 262, 262, 287, 298, 298, 320, 333, 333, 372, 372, 375, 390, 390, 425, 425, 439, 465, 529, 529, 568, 580, 580, 594, 594, 769, 819], "ζ = 1/2": [-57, -57, -53, 84, 84, 88, 88, 117, 124, 133, 134, 134, 160, 160, 174, 174, 194, 200, 238, 254, 254, 270, 308, 308, 324, 324, 332, 376, 376, 387, 387, 391, 425, 425, 427, 464, 529, 529, 577, 581, 581, 596, 596, 752, 822]}}, "density_of_states": {"bin_width_cm-1": 50, "percent_of_modes": [0, 5, 19, 10, 8, 9, 11, 7, 7, 4, 8, 8, 0, 0, 0, 4, 1], "percent_imaginary": 0.2}, "mean_frequency_cm-1": null, "zero_point_energy_meV_per_atom": null, "vibrational_entropy_J_per_K_mol_atoms": null, "isochoric_heat_capacity_J_per_K_mol_atoms": null}, "ground_state": {"method": "r²SCAN", "program": "our DFT code", "energy_above_hull_meV_per_atom": 0, "magnetic_order": "ferromagnetic"}, "notes_on_the_results": {"notes": ["There are imaginary modes at 1 of the 4 wavevectors that were calculated. The lowest calculated mode is 57i cm⁻¹ at A. It has 100% of its kinetic energy on O. O moves furthest. So in r²SCAN the crystal would distort at 0 K, but that functional can invent such a mode in a magnetic metal. In our test it gave a stable ferromagnet (hcp Co) a mode of about 250i cm⁻¹ in two codes, where PBEsol has a real one at 266 cm⁻¹.", "The sums over the modes don't count as values, since they need every mode to be real. With every imaginary mode, which is 0.2% of all, taken as a real one of the same size, the sums over the zone give a mean frequency of 316 cm⁻¹, a zero-point energy of 58.8 meV per atom, and at 298 K an entropy of 21.9 and a heat capacity of 20.1 J/(K·mol of atoms). The lowest gap in the spectrum runs from 495 to 506 cm⁻¹.", "It's calculated as a metal, without LO–TO splitting, so if the real crystal has a gap, the top of each band of modes may be too low.", "The forces are those of its calculated ferromagnetic order at 0 K.", "The remaining notes are on the crystal's structure and ground state.", "The Ru ions lie on a symmetry axis and, by a rough count from the net moment, may have their d level partly filled. Uniform strains that split it led to no clearly lower state, but no run started from a Jahn–Teller distortion that alternates from ion to ion. So r²SCAN could have missed a gap that needs such a distortion, or an order of the orbitals or charges.", "The ground state's Fermi level lies about 0.7 eV below a gap of about 0.8 eV, with 2 holes between them for every 15 atoms.", "The ground state leaves out spin–orbit coupling, which is strong on Ru, and can change or remove the moments, and with them the order and any gap."]}, "run_times": {"this_property": ["Our DFT code, r²SCAN single point, 58 runs (spin-polarised): from 27 s (15 atoms, 800 k-points) to 9.2 min (30 atoms, 400 k-points) on 16 vCPUs, summing to 2.9 h.", "Our DFT code, r²SCAN single point, 23 runs (30 atoms, 1,152 k-points, spin-polarised): 4.1 to 15 min each on 32 vCPUs, summing to 3.4 h.", "phonopy, phonon spectrum and thermal properties from given force constants (15 atoms): 1 s on 4 vCPUs (AMD EPYC).", "phonopy, phonon density of states from given force constants (15 atoms): 1 s on 4 vCPUs (AMD EPYC).", "phonopy, phonon dispersion from given force constants (15 atoms): 1 s on 4 vCPUs (AMD EPYC).", "Together these used 156 vCPU-hours."]}}